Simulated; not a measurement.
{"formula": "BiNi2FeO6", "space_group": "R3", "property": "piezoelectric response", "method": {"name": "r²SCAN+U (U = 2.4 eV on Ni and 2.5 eV on Fe), from the Berry phases and stresses of strained cells, the Born charges and the vibrations at Γ, at 0 K, with those charges from Berry phases, and with the electronic permittivity in HSE06, in its magnetic order", "program": "dft", "known_error": "In our tests of r²SCAN on three crystals like wurtzite, d₃₃ was 2 to 20% from the measured one, and a soft crystal's coefficients, or those whose electrons' and atoms' parts largely cancel, can be much further off; none of those tests was on a magnet."}, "notes": ["Perturbation theory here doesn't take r²SCAN with spin, so the electronic permittivity, on which k² and g rest in part, is HSE06's. In our tests HSE06's electronic permittivity was 5% below the measured one in MnO, and 7 to 25% below PBEsol+U's in four oxides.", "The coefficients are the independent ones of one domain, in Voigt's notation, with x along a and y in the plane of a and b. e is for a held strain, and d for a free crystal. Both change sign in the inverted crystal.", "The values leave out spin–orbit coupling.", "The remaining notes are on the crystal's structure and ground state.", "A non-collinear magnetic order, of which none was calculated, may be lower.", "In our tests on oxides, the gap in r²SCAN with a U missed measured ones by 0.5 eV on average, and was about as often too wide as too narrow.", "r²SCAN+U can choose the wrong magnetic order, or give one to a crystal that really has none."], "caution": "Some of these results are doubtful; see the notes after them.", "structure": {"cell": {"a": 5.206, "c": 14.03}, "sites": [["Bi", "3a", 0, 0, 0], ["Ni", "3a", 0, 0, 0.2051], ["Ni", "3a", 0, 0, 0.7048], ["Fe", "3a", 0, 0, 0.4975], ["O", "9b", 0.0031, 0.693, 0.1052], ["O", "9b", 0.043, 0.367, 0.2698]], "relaxed_in": "r²SCAN+U (U = 2.4 eV on Ni and 2.5 eV on Fe)", "starting_structure": "a calculated one from the Alexandria database"}, "values": {"largest_longitudinal_e_C_per_m2": 0.49, "largest_longitudinal_d_pC_per_N": 3.2, "largest_shear_d_pC_per_N": 6.8, "size_of_hydrostatic_d_pC_per_N": 1.2, "largest_longitudinal_g_mV_m_per_N": 24.6, "largest_thickness_coupling_k2_percent": 0.6, "largest_shear_thickness_coupling_k2_percent": 3.0, "largest_clamped_film_e31f_C_per_m2": 0.69, "largest_harvesting_figure_GPa": 3.6, "e_C_per_m2": {"e11": 0.12, "e14": 0.0, "e15": -0.5, "e22": -0.25, "e31": 0.12, "e33": 0.36}, "d_pC_per_N": {"d11": 0.5, "d14": -0.2, "d15": -5.9, "d22": -1.6, "d31": -0.2, "d33": 1.6}, "elastic_constants_GPa": {"C11": 300, "C12": 139, "C13": 124, "C33": 253, "C44": 83.9, "C14": -0.5, "C15": -6.4}}, "ground_state": {"method": "r²SCAN+U", "program": "dft", "energy_above_hull_meV_per_atom": 26, "magnetic_order": "ferrimagnetic"}, "notes_on_the_results": {"notes": ["The longitudinal e is largest in size along (x, y, z) = (0.13, 0.91, 0.39), at −0.49 C/m². Of that, +0.05 comes from the electrons with the atoms held, and −0.54 from the atoms' shifts.", "A plate's most nearly longitudinal thickness vibration has a coupling k² of up to 0.6%, with the plate's normal along (x, y, z) = (0.12, 0.91, 0.39). Along it, the static permittivity with the cell held is 14.4, and the stiffness against stretching is 300 GPa. A shear thickness vibration's k² is up to 3.0%, with the normal along (x, y, z) = (0.60, 0.80, 0.00). Its motion is along (x, y, z) = (−0.40, 0.27, 0.87), with an e of 0.58 C/m² in size and a stiffness at zero field of 85.3 GPa. The static permittivity along that normal is 14.1.", "In a film that its substrate holds in the plane, the transverse coefficient e₃₁,f, which is the charge on its faces for a stretch in the plane, is up to 0.69 C/m² in size, with the film's normal along (x, y, z) = (−0.28, 0.74, 0.61). With that normal, e₃₁,f is +0.69 C/m² for a stretch along (x, y, z) = (0.47, −0.45, 0.76), against +0.16 for one across that. Of the +0.69, −0.02 comes from the electrons with the atoms held, and +0.71 from the atoms' shifts. The harvesting figure e₃₁,f²/ε is up to 3.6 GPa, with the normal along (x, y, z) = (−0.27, 0.75, 0.60), where the film's relative permittivity is 14.8.", "In size, the largest longitudinal d is 3.2 pC/N, along (x, y, z) = (0.09, 0.90, 0.43). The largest voltage coefficient g of a plate with electrodes on its faces, which is d over the free crystal's permittivity, both along its normal, is 24.6 mV m/N, along (x, y, z) = (0.09, 0.90, 0.42). The largest shear coefficient of any cut is 6.8 pC/N in size, with the field along (x, y, z) = (0.59, 0.81, 0.00), and the shear in a plane that contains the field. The hydrostatic coefficient, which is the polarisation that an equal pressure on all sides gives, is 1.2 pC/N in size. For a field along the polar axis, in whichever sense gives the larger result, the least of the three principal strain coefficients is −0.2 pC/N. That is no further from zero than its error of 0.8 pC/N, so its sign isn't settled.", "For comparison, the crystal was relaxed again and calculated wholly in PBEsol, with a U of 3.5 eV on Fe and 6.2 eV on Ni. Its volume there is 0.1% larger. Its gap on the k-mesh is then 0.62 eV. That gives a largest longitudinal e of 0.50 C/m² and d of 3.6 pC/N. That relaxation, and any run in PBEsol with phonons or Berry phases, count in this record's times, but not in its values."]}, "run_times": {"this_property": ["r²SCAN+U finite-difference Γ-point phonons with their ground state (10 atoms, 6×6×6 k-mesh, spin-polarised): 2.2 min on 16 vCPUs (AMD EPYC).", "r²SCAN+U single point with Berry-phase polarisation, 2 runs (10 atoms, 7×7×7 k-mesh, spin-polarised): 40 to 45 s each on 4 vCPUs (Intel Xeon).", "r²SCAN+U single point with Berry-phase polarisation, 24 runs (10 atoms, 7×7×7 k-mesh, spin-polarised): 14 to 28 s each on 16 vCPUs (AMD EPYC), summing to 7.6 min.", "HSE06 single point (10 atoms, 98 k-points, spin-polarised): 31 s on 16 vCPUs (AMD EPYC).", "HSE06 DFPT permittivity and Born charges with their ground state (10 atoms, 98 k-points, further k-points of its own for the field's response, spin-polarised): 7.1 min on 32 vCPUs (Intel Xeon).", "PBEsol+U single point, 3 runs (10 atoms, spin-polarised): from 10 s (98 k-points) to 31 s (8×8×8 k-mesh) on 4 vCPUs (AMD EPYC), summing to 61 s.", "PBEsol+U relaxation (10 atoms, 196 k-points, spin-polarised, 5 steps): 12 s on 16 vCPUs (AMD EPYC).", "PBEsol+U single point with band energies (10 atoms, 7×7×7 k-mesh, bands at 174 k-points, spin-polarised): 19 s on 16 vCPUs (AMD EPYC).", "PBEsol+U single point with band energies, 2 runs (10 atoms, 7×7×7 k-mesh, spin-polarised): 20 s (bands at 7 k-points) and 21 s (bands at 10 k-points) on 4 vCPUs (AMD EPYC).", "PBEsol+U DFPT Γ-point phonons, permittivity and Born charges with their ground state (10 atoms, 7×7×7 k-mesh, further k-points of its own for the field's response, spin-polarised): 96 s on 16 vCPUs (AMD EPYC).", "PBEsol+U single point with Berry-phase polarisation, 5 runs (10 atoms, 9×9×9 k-mesh, spin-polarised): 9 to 39 s each on 16 vCPUs (AMD EPYC), summing to 1.8 min.", "Together these used 7.8 vCPU-hours."]}}